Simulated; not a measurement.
{"formula": "YPd6Ge", "space_group": "P4/mmm", "property": "relaxed structure and formation energy", "method": {"name": "r²SCAN", "program": "dft", "known_error": "On alloys and other crystals with few anions or none in our tests, it missed measured formation enthalpies by 0.05 eV per atom and volumes by 1.5% on average. Its competing phases and elements may have used any of our builds. Put on one zero, their energies agreed within 0.13 meV per atom in nine of ten, but about one magnetic run in fifty ended in another state."}, "notes": ["A learned potential took the relaxation's first steps, and DFT finished it. No distortion of lower symmetry was looked for, except any that an order of spins or orbitals brings, so the crystal may be unstable against one.", "The hull is built from a list of measured and predicted phases of these elements, in the same method. Most of those were relaxed by a learned potential and then loosely by DFT, which in a few left the potential's cell as it was.", "In our tests the cohesive energies of 22 transition metals missed by 0.4 eV per atom on average, and a compound carries its elements' errors in proportion.", "The states at the Fermi level are averaged over about 0.1 eV.", "A label such as Pd1 counts that element's sites, in the structure's order.", "The formation energy is relative to hcp Y (ferromagnetic in r²SCAN, unlike the real metal; the moments lower that metal by about 40 meV per Y atom), fcc Pd (ferromagnetic in r²SCAN, unlike the real metal; the moments lower that metal by about 10 meV per Pd atom) and diamond Ge.", "Our list of phases has no other structure of this formula, so none was compared."], "values": {"formation_energy_eV_per_atom": -0.605, "energy_above_hull_meV_per_atom": 60, "cohesive_energy_eV_per_atom": 4.68, "band_gap_eV": 0.0, "states_at_fermi_level_per_eV_per_atom": 0.29, "unenhanced_sommerfeld_coefficient_mJ_per_K2_per_mol_of_atoms": 0.69, "density_g_per_cm3": 10.38, "volume_Å3_per_atom": 16.0, "magnetic_order": "none", "dimensions_of_bonding": 3, "is_polar": false, "nearest_neighbours_Å": {"Pd–Ge": 2.71, "Pd–Pd": 2.71, "Y–Pd": 2.86}, "neighbours": {"Y": "12 Pd (4 at 2.86 and 8 at 2.92 Å) [cuboctahedron]", "Pd1": "4 Y at 2.86 Å and 8 Pd at 2.92 Å [cuboctahedron]", "Pd2": "8 Pd at 2.71 Å and 4 Ge at 2.86 Å [cuboctahedron]", "Pd3": "8 Pd (2 at 2.71, 4 at 2.86 and 2 at 2.92 Å), 2 Ge at 2.71 Å and 2 Y at 2.92 Å [cuboctahedron]", "Ge": "12 Pd (8 at 2.71 and 4 at 2.86 Å) [cuboctahedron]"}, "shortest_distances_of_other_pairs_Å": {"Y–Ge": 3.9}, "lowest_mixture_of_other_formulas": [{"formula": "YPd5Ge", "space_group": "P4/mmm", "share_of_atoms": 0.681, "formation_energy_eV_per_atom": -0.753, "structure_is_from": "Alexandria"}, {"formula": "Y2Pd14Ge", "space_group": "P4/nmm", "share_of_atoms": 0.236, "formation_energy_eV_per_atom": -0.535, "structure_is_by_analogy": true}, {"formula": "Pd5Ge", "space_group": "C2/m", "share_of_atoms": 0.083, "formation_energy_eV_per_atom": -0.31, "structure_is_from": "the Materials Project"}], "energy_above_that_mixture_meV_per_atom": 60}, "structure": {"cell": {"a": 4.049, "c": 7.806}, "sites": [["Y", "1a", 0, 0, 0], ["Pd", "1c", 0.5, 0.5, 0], ["Pd", "1d", 0.5, 0.5, 0.5], ["Pd", "4i", 0, 0.5, 0.2689], ["Ge", "1b", 0, 0, 0.5]], "relaxed_in": "r²SCAN", "before_relaxation": {"source": "a calculated one from the Alexandria database", "space_group": "P4/mmm", "cell": {"a": 4.092, "c": 7.85}, "sites": [["Y", "1a", 0, 0, 0], ["Pd", "1c", 0.5, 0.5, 0], ["Pd", "1d", 0.5, 0.5, 0.5], ["Pd", "4i", 0, 0.5, 0.2684], ["Ge", "1b", 0, 0, 0.5]]}}, "notes_on_the_results": {"notes": ["No lower state came from starting with parallel or opposed spins."]}, "run_times": {"relaxation_and_ground_state": ["The learned potential PET-MAD, first guess at the structure, which DFT may not use (8 atoms): 12 s on 4 vCPUs (AMD EPYC).", "r²SCAN single point, 10 runs: from 7 s (8 atoms, 294 k-points, light settings) to 36 s (16 atoms, 144 k-points, spin-polarised, light settings) on 4 vCPUs (AMD EPYC), summing to 2.9 min.", "r²SCAN single point (16 atoms, 144 k-points, spin-polarised, light settings): 15 s on 16 vCPUs (AMD EPYC).", "r²SCAN relaxation (8 atoms, 294 k-points, 7 steps): 19 s on 4 vCPUs (AMD EPYC).", "r²SCAN single point with band energies (8 atoms, 384 k-points, bands at 160 k-points): 19 s on 4 vCPUs (AMD EPYC).", "Together these used 19 vCPU-minutes."]}}